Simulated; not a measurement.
{"guest": "Al", "face": "C54-TiSi₂(131)", "about": "Al in place of Si, from the face inwards. That bears on whether it gathers at the face of a growing film of TiSi2, or is buried in it. The face was cut from the crystal with a = 4.81, b = 8.27, c = 8.54 Å, with Si and Ti outermost.", "method": "Plane-wave PAW DFT in VASP 6.6.1, with its usual datasets at 450 eV. rev-vdW-DF2 made the structures, from the proposals of the learned potential PET-MAD. RPBE, BEEF-vdW and r²SCAN+rVV10 are single points on those, with all lengths scaled to each one's own lattice. The face is an ideal one, in a small cell with no other defect, and energies are electronic unless they say otherwise. The slab is Ti20Si40, 9.8 Å thick with its lowest 18 atoms held, in a cell of 0.74 nm² by 23.3 Å. Its k-mesh is 3×2 shifted for structures and 4×4 shifted for energies, which are extrapolated from a Gaussian smearing of 0.2 eV, and have a dipole correction. The slab's runs have no spin, and each state was tested for a magnet from one start in rev-vdW-DF2. Against rev-vdW-DF2's, lengths are +0.7% in RPBE, -0.1% in BEEF-vdW, -0.4% in r²SCAN+rVV10. The guest is counted from solid Al, and the atom that it replaces from solid Si, which needn't be in equilibrium with this compound.", "search": "One Si atom was replaced in each of 4 of its planes. At each site, PET-MAD relaxed 32 starts up to 1.5 Å off the site, and DFT the lowest one or two that stayed within 2.4 Å of it and left the other atoms on theirs. Any structure in which whole planes of the film had slid was set aside, even if lower, since these values are for the unfaulted film. The guest may be lower between the atoms, on top of the face, or where a neighbour has filled the site, none of which is sought here, and nor is any barrier.", "known_errors": ["Our check against measurements, mostly quoted ones, had only lone atoms in pure metals, with no halogen and only two on a lattice site. It added the interstitials' zero-point energies. For the deepest H's energy against the enthalpy of solution in the bulk, in 14 cases (H), rev-vdW-DF2 was off by a mean 0.11 eV (24% of their mean size), and by 21% in the changes between them, which met our mark. The first figure is 42% in RPBE, 52% in BEEF-vdW and 23% in r²SCAN+rVV10. For the face's state against the deepest, beside the enthalpy of segregation, in 15 cases (C, S, Si and H), rev-vdW-DF2 was off by a mean 0.29 eV (23% of their mean size), and by 56% in the changes between them, which missed our mark. The first figure is 25% in RPBE, 25% in BEEF-vdW and 30% in r²SCAN+rVV10. Those on a lattice site were off by 0.70 eV (50%) and 0.75 eV (79%), against measurements that we had marked beforehand as weak.", "In random samples, the differences between a case's states and tops moved by a mean 0.01 eV (1% of their mean size) and at most 0.10 eV, in 174 cases, with two more k-points each way in rev-vdW-DF2. Lone atoms' formation energies then moved by a mean 0.01 eV (1% of their mean size) and at most 0.14 eV, in 171 cases. The Bader charges' grid wasn't tested.", "Our DFT code, a second code with its own datasets, differed on the energies between states and tops by a mean 0.02 eV (1% of their mean size) and at most 0.14 eV, in 122 cases, and in r²SCAN+rVV10 by a mean 0.02 eV (1% of their mean size) and at most 0.15 eV, in 122 cases. It didn't repeat the formation energies.", "On lattice sites, a larger slab moved those differences in rev-vdW-DF2 by a mean 0.11 eV (13% of their mean size) and at most 0.53 eV, in 18 cases, and the formation energies by a mean 0.09 eV (5% of their mean size) and at most 0.59 eV, in 20 cases.", "Between the atoms, a larger slab moved those differences in rev-vdW-DF2 by a mean 0.08 eV (4% of their mean size) and at most 0.37 eV, in 9 cases, and the formation energies by a mean 0.05 eV (4% of their mean size) and at most 0.20 eV, in 9 cases.", "With three times the starts, on the same potential, 1 of 119 states and 1 of 15 tops were new or over 0.05 eV lower."], "sites": [{"site_under_the_outermost_atoms_Å": 0.0, "the_guest_lies": "in the site", "formation_energy_eV": {"rev-vdW-DF2": 0.28, "RPBE": 0.32, "BEEF-vdW": 0.31, "r²SCAN+rVV10": 0.32, "range": "0.04 eV, 13% of their mean size", "signs": "agree"}, "energy_over_that_at_4.6_Å_eV": {"rev-vdW-DF2": -0.12, "RPBE": -0.07, "BEEF-vdW": -0.09, "r²SCAN+rVV10": -0.08, "range": "0.05 eV, of values near zero", "signs": "agree"}, "in_rev-vdW-DF2": {"move_off_the_site_Å": 0.27, "height_over_the_clean_face's_outermost_atoms_Å": 0.24, "nearest_neighbours_Å": {"Ti": [2.61, 2.71, 2.91, 2.91], "Si": [2.62, 2.71, 2.96, 2.96]}, "bader_charge_e": 0.35, "largest_move_of_a_film_atom_Å": 0.07, "it_and_its_neighbours_Å": "Al 0.00 0.00 0.24; Ti 0.90 2.30 -0.61; Si -2.61 -0.13 -0.01; Si 1.40 -2.15 -0.63; Ti -1.24 -2.25 -0.63; Ti 2.89 -0.13 -0.04; Ti -1.25 0.53 -2.34; Si 1.48 0.49 -2.28; Si -1.80 2.23 -0.52"}}, {"site_under_the_outermost_atoms_Å": 0.5, "the_guest_lies": "in the site", "formation_energy_eV": {"rev-vdW-DF2": 0.08, "RPBE": 0.08, "BEEF-vdW": 0.08, "r²SCAN+rVV10": 0.05, "range": "0.03 eV, of values near zero", "signs": "agree"}, "energy_over_that_at_4.6_Å_eV": {"rev-vdW-DF2": -0.32, "RPBE": -0.31, "BEEF-vdW": -0.32, "r²SCAN+rVV10": -0.35, "range": "0.04 eV, 12% of their mean size", "signs": "agree"}, "in_rev-vdW-DF2": {"move_off_the_site_Å": 0.14, "height_over_the_clean_face's_outermost_atoms_Å": -0.43, "nearest_neighbours_Å": {"Si": [2.55, 2.59, 2.82, 2.84, 3.01], "Ti": [2.67, 2.7, 2.85, 2.87]}, "bader_charge_e": 0.78, "largest_move_of_a_film_atom_Å": 0.17, "it_and_its_neighbours_Å": "Al 0.00 0.00 -0.43; Si -0.67 -2.42 0.01; Si 1.39 2.14 -0.01; Ti 0.71 -1.73 -2.33; Ti -1.51 2.20 -0.02; Si -2.82 0.09 -0.60; Si 1.37 0.66 -2.83; Ti 2.85 0.02 -0.59; Ti -1.37 0.67 -2.86; Si 1.95 -2.25 0.01"}}, {"site_under_the_outermost_atoms_Å": 2.8, "the_guest_lies": "in the site", "formation_energy_eV": {"rev-vdW-DF2": 0.41, "RPBE": 0.38, "BEEF-vdW": 0.39, "r²SCAN+rVV10": 0.38, "range": "0.03 eV, 8% of their mean size", "signs": "agree"}, "energy_over_that_at_4.6_Å_eV": {"rev-vdW-DF2": 0.0, "RPBE": -0.01, "BEEF-vdW": 0.0, "r²SCAN+rVV10": -0.01, "range": "0.01 eV, of values near zero", "signs": "too near zero to tell"}, "in_rev-vdW-DF2": {"move_off_the_site_Å": 0.04, "height_over_the_clean_face's_outermost_atoms_Å": -2.84, "nearest_neighbours_Å": {"Si": [2.54, 2.55, 2.69, 2.73, 2.75], "Ti": [2.61, 2.64, 2.77, 2.81, 2.83]}, "bader_charge_e": 0.89, "largest_move_of_a_film_atom_Å": 0.09, "it_and_its_neighbours_Å": "Al 0.00 0.00 -2.84; Si 1.36 2.08 -2.32; Si -0.74 -2.38 -2.30; Ti 0.70 -1.78 -4.62; Ti -1.43 2.15 -2.28; Si 1.28 -0.62 -0.55; Si -2.73 0.03 -2.86; Si 1.37 0.62 -5.14; Ti -1.41 -0.66 -0.54; Ti 2.81 0.01 -2.81; Ti -1.40 0.66 -5.20"}}, {"site_under_the_outermost_atoms_Å": 4.6, "the_guest_lies": "in the site", "formation_energy_eV": {"rev-vdW-DF2": 0.4, "RPBE": 0.39, "BEEF-vdW": 0.4, "r²SCAN+rVV10": 0.39, "range": "0.01 eV, 3% of their mean size", "signs": "agree"}, "in_rev-vdW-DF2": {"move_off_the_site_Å": 0.01, "height_over_the_clean_face's_outermost_atoms_Å": -4.59, "nearest_neighbours_Å": {"Si": [2.56, 2.56, 2.73, 2.74, 2.75], "Ti": [2.6, 2.6, 2.8, 2.82, 2.83]}, "bader_charge_e": 0.82, "largest_move_of_a_film_atom_Å": 0.08, "it_and_its_neighbours_Å": "Al 0.00 0.00 -4.59; Si -0.71 1.76 -2.87; Si 1.38 -2.08 -5.17; Ti 0.71 2.43 -5.17; Ti -1.40 -2.11 -5.19; Si 1.33 -0.66 -2.30; Si -2.74 -0.01 -4.59; Si 1.34 0.65 -6.90; Ti 2.80 -0.01 -4.57; Ti -1.42 -0.63 -2.23; Ti -1.41 0.65 -6.95"}}], "run_times": ["rev-vdW-DF2 single points on a crystal at several volumes in VASP, 3 runs (1 to 6 atoms): 364 to 784 s each on 16 vCPUs (AMD EPYC).", "RPBE single points on a crystal at several volumes in VASP, 3 runs (1 to 6 atoms): 19 to 281 s each on 16 vCPUs (AMD EPYC).", "BEEF-vdW single points on a crystal at several volumes in VASP, 3 runs (1 to 6 atoms): 347 to 917 s each on 16 vCPUs (AMD EPYC).", "r²SCAN+rVV10 single points on a crystal at several volumes in VASP, 3 runs (1 to 6 atoms): 100 to 1,004 s each on 16 vCPUs (AMD EPYC).", "a search with the learned potential PET-MAD, 5 runs (60 atoms): 34 to 85 s each on 16 vCPUs (AMD EPYC).", "rev-vdW-DF2 relaxation of a slab in VASP, with the learned potential PET-MAD choosing the steps, 6 runs (60 atoms): 559 to 1,246 s each on 16 vCPUs (AMD EPYC, Intel Xeon).", "rev-vdW-DF2 single point on a slab in VASP, with Bader's charges by critic2, 5 runs (60 atoms): 597 to 1,390 s each on 16 vCPUs (AMD EPYC, Intel Xeon).", "RPBE, BEEF-vdW and r²SCAN+rVV10 single points on a slab in VASP, 5 runs (60 atoms): 2,307 to 3,941 s each on 16 vCPUs (AMD EPYC).", "rev-vdW-DF2 test for spin in VASP, 5 runs (60 atoms): 1,144 to 1,908 s each on 16 vCPUs (AMD EPYC, Intel Xeon)."]}